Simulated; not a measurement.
{"formula": "Hf2FeAl3", "space_group": "R-3m", "property": "magnetic moments under pressure", "method": {"name": "r²SCAN, from cells of slightly less and more volume with the shape and atoms relaxed, at 0 K", "program": "dft", "known_error": "In our tests of r²SCAN on three strongly magnetic metals, the net moment's fall with pressure was within 12% of the measured one in two of them, but three times too small in YFe₂, and in 29 crystals whose d ln m/d ln V was 1 or more, another meta-GGA found no magnetic order in half, and typically differed by a factor of two in the rest."}, "notes": ["The values leave out spin–orbit coupling.", "The remaining notes are on the crystal's structure and ground state.", "r²SCAN puts the magnetic metals Cr, Fe and Co too low in energy beside many of their compounds, so one that has been made can seem unstable, most of all where that element is among its competing phases.", "r²SCAN can give a metal moments that are too large, or that the real one lacks, and can choose the wrong order."], "values": {"log_moment_slope_with_log_volume": 1.21, "hydrostatic_bulk_modulus_GPa": 131}, "structure": {"cell": {"a": 5.215, "c": 12.574}, "sites": [["Hf", "6c", 0, 0, 0.373], ["Fe", "3a", 0, 0, 0], ["Al", "9d", 0.5, 0, 0.5]], "relaxed_in": "r²SCAN", "starting_structure": "a calculated one, made by putting other elements into a structure from the Materials Project or the Crystallography Open Database and relaxing it with the learned potential PET-OMat"}, "ground_state": {"method": "r²SCAN", "program": "dft", "energy_above_hull_meV_per_atom": 7, "magnetic_order": "ferromagnetic"}, "notes_on_the_results": {"notes": ["With 2% less and more volume (steps of 0.02 in ln V), and the shape and atoms relaxed, in the same magnetic order, the pressure changes by +2.73 and −2.52 GPa, which is a bulk modulus of 131 GPa. Each 1% of volume changes a by 0.34% and c by 0.32%.", "The integral of the spin density's size, which is 0.59 μB per atom, changes by −2.46% when squeezed and by +2.38% when stretched, so d ln m/d ln V is 1.21. The net moment changes by −0.040 and +0.038 μB per formula unit.", "The remaining notes are on the crystal's structure and ground state.", "The crystal lies 7 meV per atom above another structure of this formula, one from Alexandria in space group P6_3/mmc."]}, "run_times": {"this_property": ["r²SCAN relaxation in a fixed cell, 5 runs (6 atoms, 1,024 k-points, spin-polarised): from 12 s (1 step) to 18 s (2 steps) on 16 vCPUs (AMD EPYC), summing to 71 s."]}}